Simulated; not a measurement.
{"formula": "CaZn3F8", "space_group": "Cm", "property": "electronic permittivity and Born charges", "method": {"name": "HSE06 perturbation theory, with the ions held, on the structure from r²SCAN", "program": "dft", "known_error": "In our tests of HSE06 on 19 crystals without moments, the electronic permittivity was typically 2% from the measured one, and at worst 35% too low."}, "notes": ["The indices and the reflectance, at normal incidence, hold well below the gap and above the vibrations, and the polarisability is by Clausius and Mossotti's relation. A single permittivity is a mean over directions, and the single index and the reflectance follow from the mean electronic permittivity. The principal indices are listed lowest first, and the birefringence is their spread.", "Tensors have x along a and y in the plane of a and b, and a Born tensor is that of the atom at its site's listed position, with a row for each direction of the field. An element's sites are numbered in the structure's order.", "The structure's stability wasn't tested in HSE06.", "The remaining notes are on the crystal's structure and ground state.", "The gap of a halide in r²SCAN is typically 25 to 35% too narrow, by our tests."], "values": {"electronic_permittivity": 2.14, "refractive_index": 1.46, "principal_refractive_indices": [1.462, 1.465, 1.467], "birefringence": 0.005, "reflectance_below_the_gap": 0.036, "electronic_polarisability_Å3_per_formula_unit": 10.4, "electronic_permittivity_tensor": [[2.14, 0, 0.01], [0, 2.15, 0], [0.01, 0, 2.15]], "born_charges_e": [{"site": "Ca", "mean": 2.34, "tensor": [[2.3, 0, -0.06], [0, 2.38, 0], [-0.05, 0, 2.35]]}, {"site": "Zn1", "mean": 2.25, "tensor": [[2.16, 0, -0.15], [0, 2.26, 0], [-0.15, 0, 2.33]]}, {"site": "Zn2", "mean": 2.26, "tensor": [[2.33, 0, 0.12], [0, 2.26, 0], [0.18, 0, 2.2]]}, {"site": "Zn3", "mean": 2.24, "tensor": [[2.23, 0, 0.16], [0, 2.23, 0], [0.09, 0, 2.27]]}, {"site": "F1", "mean": -1.13, "tensor": [[-1.32, 0, -0.07], [0, -0.7, 0], [-0.05, 0, -1.38]]}, {"site": "F2", "mean": -1.13, "tensor": [[-1.08, 0, -0.17], [0, -0.71, 0], [-0.14, 0, -1.6]]}, {"site": "F3", "mean": -1.12, "tensor": [[-1.59, 0, 0.06], [0, -0.64, 0], [0.01, 0, -1.13]]}, {"site": "F4", "mean": -1.15, "tensor": [[-1.1, 0, -0.02], [0, -1.04, 0], [-0.01, 0, -1.32]]}, {"site": "F5", "mean": -1.15, "tensor": [[-0.79, 0, 0.09], [0, -1.26, 0], [0.08, 0, -1.41]]}, {"site": "F6", "mean": -1.12, "tensor": [[-1.08, 0, -0.04], [0, -1.59, 0], [-0.01, 0, -0.7]]}, {"site": "F7", "mean": -1.13, "tensor": [[-1.05, 0, 0.09], [0, -1.62, 0], [0.06, 0, -0.73]]}, {"site": "F8", "mean": -1.16, "tensor": [[-1.03, 0, -0.03], [0, -1.56, 0], [0, 0, -0.88]]}]}, "structure": {"cell": {"a": 12.441, "b": 3.9, "c": 6.498, "beta": 95.26}, "sites": [["Ca", "2a", 0, 0, 0], ["Zn", "2a", 0.1715, 0, 0.5673], ["Zn", "2a", 0.282, 0, 0.1366], ["Zn", "2a", 0.4728, 0, 0.5203], ["F", "2a", 0.1365, 0, 0.2487], ["F", "2a", 0.1794, 0, 0.8729], ["F", "2a", 0.3141, 0, 0.462], ["F", "2a", 0.4589, 0, 0.2098], ["F", "2a", 0.4603, 0, 0.8263], ["F", "2a", 0.6403, 0, 0.5563], ["F", "2a", 0.819, 0, 0.0864], ["F", "2a", 0.9989, 0, 0.5697]], "relaxed_in": "r²SCAN", "starting_structure": "a calculated one from the Alexandria database"}, "ground_state": {"method": "r²SCAN", "program": "dft", "energy_above_hull_meV_per_atom": 58, "magnetic_order": "none"}, "run_times": {"this_property": ["HSE06 single point (12 atoms, 16 k-points): 13 s on 16 vCPUs (Intel Xeon).", "HSE06 DFPT permittivity and Born charges with their ground state (12 atoms, 16 k-points, further k-points of its own for the field's response): 48 s on 16 vCPUs (Intel Xeon).", "Together these used 16 vCPU-minutes."]}}